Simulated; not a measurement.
{"formula": "CaAgP", "space_group": "P-62m", "property": "point defect", "of": {"defect": "S on P's site", "site": ["P", "2d", "1/3", "2/3", 0.5]}, "method": {"name": "HSE06 supercell at one k-point, with the atoms held where r²SCAN left them after a search in PBEsol, and corrected for its size", "program": "VASP 6.6.1, with our DFT code for the band gap and the permittivities, and pydefect 0.10.1 for the correction", "known_error": "Twenty donors' levels were 0.13 eV from measured ones on average, but the eight deeper than 0.1 eV were 0.3 off and the worst 1.2; those tests had no host whose gap r²SCAN closes."}, "notes": ["Charges from +1 to −1 were calculated, in a supercell of 54 atoms whose images lie 10.9 Å apart. There, at one mean-value k-point, away from Γ, VASP relaxed eleven defect structures with PBEsol, and then, with r²SCAN, the best at each charge that the defect held. A relaxation stops, often at its first step in the second functional, once it is predicted to gain under 4 meV more in the first or 8 meV in the second, and that gain is counted. One that runs out of steps may have up to 50 meV left. The size correction (after Kumagai and Oba) uses a static permittivity of 18 to 25 by axis, from our DFT code's perturbation theory with r²SCAN. That functional gives this crystal next to no gap, so the permittivity is a rough one, from a coarse k-mesh that avoids the points of high symmetry. Of two sites it is on the one that is lowest at a charge of +1, by 0.23 eV in PBEsol. Its other charges were started only there, and on another site its levels may differ.", "A shallow level's depth isn't the hybrid's own, since the model takes its mass and permittivity from the study in r²SCAN."], "caution": "Some of these results are doubtful; see the notes after them.", "values": {"host_band_gap_eV": 0.15, "stable_charges": [1, 0], "transition_levels": [{"charges": "+1/0", "above_valence_band_eV": 0.15, "below_conduction_band_eV": 0.0, "kind": "shallow donor"}]}, "structure": {"cell": {"a": 7.031, "c": 4.184}, "sites": [["Ca", "3f", 0.4119, 0, 0], ["Ag", "3g", 0.7482, 0, 0.5], ["P", "1a", 0, 0, 0], ["P", "2d", "1/3", "2/3", 0.5]], "relaxed_in": "r²SCAN", "starting_structure": "a measured one from the Crystallography Open Database"}, "ground_state": {"method": "r²SCAN", "program": "our DFT code", "energy_above_hull_meV_per_atom": 0, "magnetic_order": "none"}, "notes_on_the_results": {"notes": ["VASP then ran HSE06 on two of the defect's structures and on the perfect cell, with the atoms held. Those are the states that were stable in r²SCAN or might become so, and the hybrid hasn't tested any other charge. The valence-band top is the perfect cell's highest level, moved by r²SCAN's step from its k-point to the true top, and the gap of 0.2 eV is HSE06's by our DFT code.", "As the Fermi level rises through the gap, the defect's charge goes from +1 to 0. (+1/0) is shallow: no deeper state of its electron was found, and a hydrogen-like model with a calculated band mass of 0.18 free-electron masses binds it by under 0.01 eV. No negative state was found to be stable in the gap.", "Counting from the valence-band top, the study from r²SCAN's energies, in the same gap, has (+1/0) shallow, under 0.01 eV from the conduction-band bottom by a hydrogen-like model.", "At a charge of +1, it has 3 Ag at 2.87 to 2.91 Å and 6 Ca at 2.96 to 3.00 Å, where P had 3 Ag at 2.68 Å and 6 Ca at 2.98 Å.", "In HSE06 some of the charge is in a band at a charge of 0, so that state is left out.", "At a charge of −1 the extra electrons spread widely from each of the search's usual starting structures that settled in PBEsol, whose conduction band lies too low. So four distorted starting structures were relaxed again at a k-point where that band lies 0.14 eV higher. None gave a settled structure with those electrons localised in the gap. A DX centre isn't ruled out.", "These further numbers aren't settled. A state at a charge of 0 isn't counted, since some of the charge is in a band. If it is counted, then by HSE06's own states, at +1 and 0, (+1/0) lies 0.92 eV inside the conduction band. The energy of so spread an electron depends on the cell. At its one k-point, the perfect crystal's lowest empty level lies 1.17 eV above the conduction-band bottom, and the electron gains up to 0.12 eV by exchange with itself.", "With so narrow a gap in r²SCAN the bands are far from parabolic, so the band mass is rough, and so is a shallow level's depth. Only the nearest neighbours are listed, so longer bonds may be left out.", "In r²SCAN the crystal's bands meet or nearly do, so its step to the valence-band top is rough.", "The remaining notes are on the crystal's structure and ground state.", "The ground state's bands, in r²SCAN, touch or overlap only slightly, and that functional can close a real gap."]}, "run_times": {"this_property": ["Our DFT code, r²SCAN single point (9 atoms, 96 k-points): 9 s on 4 vCPUs (AMD EPYC).", "Our DFT code, HSE06 single point with band energies, 3 runs (9 atoms, 112 k-points): from 54 s (bands at 1 k-point) to 71 s (bands at 3 k-points) on 16 vCPUs (AMD EPYC), summing to 3.1 min.", "Our DFT code, r²SCAN single point with band energies (9 atoms, 112 k-points, bands at 4 k-points): 10 s on 4 vCPUs (AMD EPYC).", "Our DFT code, r²SCAN DFPT permittivity and Born charges with their ground state (9 atoms, 54 k-points): 4.7 min on 4 vCPUs (AMD EPYC).", "Our DFT code, r²SCAN DFPT Γ-point phonons with their ground state (9 atoms, 54 k-points): 16 min on 4 vCPUs (AMD EPYC).", "pydefect, finite-size charge corrections, 11 runs: 2 to 3 s each on 4 vCPUs, summing to 25 s.", "Its runs, timed or not, include those on the perfect crystal, and the semilocal search for the defect's structures."]}}